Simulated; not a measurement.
{"material": "amorphous Al₈₆Y₁₄ oxide", "family": "amorphous high-κ oxides", "design": {"base": "Al", "second": "Y", "second_percent": 14, "third": null, "third_percent": 0, "fourth": null, "fourth_percent": 0, "nitrogen": 0}, "nominal_atomic_percent": {"Al": 34.4, "O": 60.0, "Y": 5.6}, "method": "The learned potential PET-MAD-S 1.6 cooled 6 melts of about 100 atoms (starting temperature 3200 to 3600 K) at 70 to 78 K/ps, with its pressure corrected to DFT's, to 45% of their starting temperature, and then to 300 K in a few ps. r²SCAN+rVV10 then relaxed each glass's atoms and volume at 0 K. Springs kept the hot anions from pairing. So fast a quench leaves more disorder than a real glass has, and the composition may really crystallise or unmix. VASP then calculated the cells in r²SCAN+rVV10 at one k-point, without spin. A cell counts as relaxed if no force is over 0.15 eV/Å. A learned potential proposes how the ions follow a strain or a field, and directions in which it slides are pinned. That can leave one cell's modulus a fifth too high. The moduli are Voigt's averages, an upper bound. Neighbours are counted within 1.32 times the cation's usual distance to its three nearest anions, and their means are over the cations. The mean bond length averages each kind of bond's median. The formation energy is from the elements' crystals and molecules, whose runs had their own cutoff and k-meshes, with no correction. The electrons' responses are plain r²SCAN's. The spectrum is of independent electrons on a finer mesh, with the empty bands raised by HSE06's shift. Tauc's line is fitted where α is 30,000 to 200,000 per cm, and no gap is given where it ends well below the cells' lowest transitions. The index is at 633 nm, from ε∞ in a finite field, with that spectrum's dispersion.", "check_against_measurements": {"summary": "Against measurements on dense films and bulk glasses of oxides and oxynitrides, this method's mean error, and its root-mean-square error in a change, were: density 1% low and 5% (45 cases); Young's modulus 18% low and 21% (29 cases); index 1% high and 3% (34 cases); dielectric constant κ 3% low and 37% (76 cases); Tauc gap 13% low and 23% (31 cases, and 1 with no value). Over amorphous materials of all sorts, they were 1% high and 2% for 50 bond lengths, and 1% high and 13% for 53 coordination numbers. No formation energy or thermal conductivity was compared.", "properties": {"density": {"bar": "met", "least_change_taken_as_resolved": "12%"}, "Young's modulus": {"bar": "missed, with an error in a change of 21% (23% among films), against a bar of 11% and 64% for predicting no change", "least_change_taken_as_resolved": "26%"}, "refractive index": {"bar": "missed, with an error in a change of 4.1% among films, against a bar of 3.5% and 19% for predicting no change", "least_change_taken_as_resolved": "7%"}, "dielectric constant κ": {"bar": "missed, with an error in a change of 37% (45% among films), against a bar of 15% and 90% for predicting no change", "least_change_taken_as_resolved": "57%"}, "Tauc gap": {"bar": "missed, with an error in a change of 23%, against a bar of 9% and 39% for predicting no change", "least_change_taken_as_resolved": "26%"}, "mean bond length": {"bar": "missed, with an error in a change of 2.7% among films, against a bar of 2% and 22% for predicting no change", "least_change_taken_as_resolved": "4%"}, "mean coordination number": {"bar": "missed, with an error in a change of 13% (15% among films), against a bar of 10% and 69% for predicting no change", "least_change_taken_as_resolved": "17%"}}}, "density_g_per_cm3": {"mean": 3.479, "standard_error": 0.054, "cells": 6}, "youngs_modulus_gpa": {"mean": 137.809, "standard_error": 7.126, "cells": 6}, "refractive_index": {"mean": 1.714, "standard_error": 0.01, "cells": 4}, "static_dielectric_constant": {"mean": 9.134, "standard_error": 0.203, "cells": 4}, "tauc_gap_ev": {"mean": 5.773, "standard_error": 0.103, "cells": 4}, "mean_coordination": {"mean": 4.704, "standard_error": 0.041, "cells": 6}, "mean_bond_length_angstrom": {"mean": 1.898, "standard_error": 0.006, "cells": 6}, "formation_energy_ev_per_atom": {"mean": -3.318, "standard_error": 0.01, "cells": 6}, "reuss_lower_bound_on_youngs_modulus_gpa": 127.595, "neighbours": {"Al": {"O": {"number": 4.393, "median_distance_angstrom": 1.793}}, "O": {"Al": {"number": 2.514, "median_distance_angstrom": 1.793}, "Y": {"number": 0.622, "median_distance_angstrom": 2.322}}, "Y": {"O": {"number": 6.588, "median_distance_angstrom": 2.322}}}, "spectrum": {"note": "Near and below the gap it includes the defect states that so fast a quench leaves.", "photon_energy_ev": [4.8, 5.3, 5.8, 6.3, 6.8, 7.3, 7.8, 8.3, 8.8], "epsilon_2": [0.0, 0.004, 0.037, 0.122, 0.299, 0.535, 0.904, 1.36, 1.78]}, "notes_on_the_results": {"remarks": ["HSE06's highest filled and lowest empty levels at Γ, which may be a defect's, lie 5.18, 5.02, 5.50, 5.45 eV apart in the cells. It puts the six levels on each side of the gap 1.18 eV further apart, on average, than r²SCAN does.", "Tauc's line is fitted to the cells' mean r²SCAN spectrum of independent electrons, raised by that much, where α is 30,000 to 200,000 cm⁻¹. α first reaches 10,000 cm⁻¹ at 6.05 eV and 100,000 cm⁻¹ at 7.35 eV.", "The cells' own indices are 1.727, 1.691, 1.735, 1.701, and those cells' mean density is 3.436 g/cm³."]}, "run_times": ["melt and quench on the learned potential PET-MAD-S 1.6 (with VASP's single points, to correct its pressure), 6 runs (100 atoms): 3,550 to 8,076 s each on 4 vCPUs (AMD EPYC, Intel Xeon).", "r²SCAN+rVV10 relaxation in VASP, 6 runs (100 atoms): 163 to 367 s each on 16 vCPUs (AMD EPYC, Intel Xeon).", "r²SCAN response to a field in VASP, 4 runs (100 atoms): 595 to 1,745 s each on 16 vCPUs (AMD EPYC, Intel Xeon).", "r²SCAN+rVV10 force constants in VASP, 4 runs (100 atoms): 373 to 414 s each on 16 vCPUs (Intel Xeon).", "r²SCAN+rVV10 elastic constants in VASP, 6 runs (100 atoms): 603 to 1,161 s each on 16 vCPUs (AMD EPYC, Intel Xeon).", "HSE06 levels in VASP, 4 runs (100 atoms): 137 to 264 s each on 16 vCPUs (AMD EPYC).", "r²SCAN optical spectrum in VASP, 4 runs (100 atoms): 393 to 775 s each on 16 vCPUs (AMD EPYC, Intel Xeon)."]}